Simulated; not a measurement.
{"formula": "CsAlPo2", "space_group": "C2/c", "property": "relaxed structure and formation energy", "method": {"name": "r²SCAN+rVV10", "program": "our DFT code", "known_error": "On compounds with a large volume per atom in our tests, it missed measured formation enthalpies by 0.06 eV per atom and volumes by 1.7% on average."}, "notes": ["A learned potential took the relaxation's first steps, and DFT finished it. No distortion of lower symmetry was looked for, except any that an order of spins or orbitals brings, so the crystal may be unstable against one.", "The values with spin–orbit coupling rest on a further run, with no atom moved. All the others leave it out. In our tests on six compounds, our DFT code and VASP differed by 0.01 eV per atom on average in the coupling's effect on the formation energy.", "The hull is built from a list of measured and predicted phases of these elements, in the same method. Most of those were relaxed by a learned potential and then loosely by DFT, which in a few left the potential's cell as it was.", "Without spin–orbit coupling, which lowers free atoms of Tl, Pb, Bi and Po, the cohesive energy is too high.", "The density takes Po's mass number as 209.", "The formation energy is relative to bcc Cs, fcc Al and simple cubic Po.", "Nearly all the compounds of Po from which the hull is built are copies of like elements' compounds, so a missing competing phase is likelier than usual.", "Polonium has no stable isotope, so this crystal is radioactive.", "Without spin–orbit coupling, the gap in r²SCAN+rVV10 of a compound of Pb, Bi or Po can be far wider than the real one, as it is in PbTe and Bi₂Te₃.", "With spin–orbit coupling a gap in r²SCAN+rVV10 is usually too narrow, so it needn't be nearer the real one than the gap without."], "structure": {"cell": {"a": 8.193, "b": 13.46, "c": 6.733, "beta": 115}, "sites": [["Cs", "4e", 0, 0.1308, 0.25], ["Al", "4e", 0, 0.5021, 0.25], ["Po", "8f", 0.1944, 0.3823, 0.1042]], "relaxed_in": "r²SCAN+rVV10", "before_relaxation": {"source": "a guess, made by putting other elements into another crystal's structure, with its cell estimated from like compounds, by learned potentials and a fit to DFT's volumes", "space_group": "C2/c", "cell": {"a": 8.492, "b": 13.609, "c": 6.83, "beta": 114.03}, "sites": [["Cs", "4e", 0, 0.1336, 0.25], ["Al", "4e", 0, 0.5035, 0.25], ["Po", "8f", 0.1902, 0.3883, 0.1016]]}}, "values": {"formation_energy_eV_per_atom": -0.762, "energy_above_hull_meV_per_atom": 0, "cohesive_energy_eV_per_atom": 3.12, "band_gap_eV": 1.96, "gap_is_direct": false, "least_direct_gap_eV": 2.14, "density_g_per_cm3": 5.7, "volume_Å3_per_atom": 42.06, "magnetic_order": "none", "formation_energy_with_spin_orbit_eV_per_atom": -0.667, "band_gap_with_spin_orbit_eV": 1.62, "least_direct_gap_with_spin_orbit_eV": 1.71, "dimensions_of_bonding": 3, "is_polar": false, "nearest_neighbours_Å": {"Al–Po": 2.72, "Cs–Po": 4.0}, "neighbours": {"Cs": "8 Po (2 at 4.00, 4 at 4.04 and 2 at 4.13 Å)", "Al": "4 Po (2 at 2.72 and 2 at 2.73 Å) [tetrahedron, angles 104 to 116°]", "Po": "2 Al at 2.72 and 2.73 Å (76° apart), 4 Cs (1 at 4.00, 2 at 4.04 and 1 at 4.13 Å) and 1 Po at 4.07 Å"}, "shortest_distances_of_other_pairs_Å": {"Al–Al": 3.37}, "lowest_mixture_of_other_formulas": [{"formula": "Cs3AlPo3", "space_group": "P2_1/c", "share_of_atoms": 0.583, "formation_energy_eV_per_atom": -0.979, "structure_is_by_analogy": true}, {"formula": "Al2Po3", "space_group": "P2_1/c", "share_of_atoms": 0.417, "formation_energy_eV_per_atom": -0.274, "structure_is_by_analogy": true}], "energy_above_that_mixture_meV_per_atom": -77}, "notes_on_the_results": {"notes": ["Another structure of this formula, one built by analogy with a form of KAlTe₂, in space group I4/mcm, lies 12 meV per atom above the crystal.", "The relaxed crystal is itself among the listed phases, one built by analogy with a form of CsAlTe₂.", "No moments survive from a start with parallel spins.", "The band gap is indirect, from a point near k = (0, 0.4, 0) to a point near k = (0.66, 0.06, −0.39). The least direct gap lies at Γ. Here k is in the reciprocal axes of the conventional cell."]}, "run_times": {"relaxation_and_ground_state": ["The learned potential PET-MAD, first guess at the structure, which DFT may not use (8 atoms): 11 s on 4 vCPUs (AMD EPYC).", "Our DFT code, r²SCAN+rVV10 single point, 2 runs (8 atoms): 33 s (3×3×3 k-mesh) and 53 s (36 k-points, spin-polarised) on 4 vCPUs.", "Our DFT code, r²SCAN+rVV10 relaxation, 2 runs (8 atoms): 69 s (120 k-points, 8 steps) and 1.7 min (36 k-points, 24 steps) on 16 vCPUs (AMD EPYC).", "Our DFT code, r²SCAN+rVV10 single point with band energies, 2 runs (8 atoms, 36 k-points): 10 s (bands at 80 k-points) and 15 s (bands at 60 k-points) on 16 vCPUs.", "Our DFT code, r²SCAN+rVV10 single point with band energies (8 atoms, 36 k-points, bands at 34 k-points): 72 s on 4 vCPUs (Intel Xeon).", "Our DFT code, r²SCAN+rVV10+SOC single point with band energies, 2 runs (8 atoms, 3×3×3 k-mesh): 31 s (bands at 12 k-points) and 11 min (with a search for the band edges over many further k-points) on 16 vCPUs.", "Together these used 4.3 vCPU-hours."]}}